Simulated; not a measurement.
{"material": "amorphous Na₂Si₂O₅", "defect": "Ti in place of Si", "method": "These results are calculated by density functional theory, in the hybrid HSE06 unless a key names another functional. The film is modelled by 6 periodic cells, with no surface, which were chosen from 8 for a low energy, a wide gap and few dangling bonds. First the learned potential PET-MAD-S 1.6 quenched them from the melt at about 70 K/ps, with springs to keep hot anions from pairing. r²SCAN then aged each by keeping whichever of over 100 local disturbances lowered it, and r²SCAN+rVV10 relaxed it to zero stress. Plain r²SCAN then relaxed its atoms once more. Each site is a random Si atom of a cell. The film only relaxes about the defect, and isn't melted or annealed with it, so an impurity that was there during growth may be bonded otherwise. Our plane-wave PAW DFT code relaxed each charge at fixed volume and spin, first in r²SCAN (500 eV) from distorted starts and from the neighbouring charges' structures, and then in HSE06 (450 eV) from the best of those, at the k-point (¼, ¼, ¼), with Γ too for the band edges. Spin–orbit coupling and zero-point motion are left out. Charged cells have Kumagai and Oba's correction, and vertical levels that of Gake et al., both in our own code, with the film's dielectric constants from perturbation theory in r²SCAN, at Γ in one to three of its cells.", "known_error": "In our tests, mostly on vacancies, H and main-group guests in oxides and nitrides, a site's thermodynamic level in HSE06 moved by 0.05 eV in VASP at the same structures (root mean square), by 0.2 in a cell four times as large, and by 0.2 with 60% more starts, which moved a mean of six sites by 0.1. Most hardly moved, and a few by 1 eV or more. Those starts moved HSE06's vertical levels by 0.4 eV, and formation energies in both HSE06 and r²SCAN by 0.2, apart from two sites in Si₃N₄. Where we compared them, HSE06's gaps of such cells lay from about 1.5 eV under measured ones (SiO₂ and AlN) to about 1 over (Nb₂O₅), so whether a level near an edge is in a real film's gap isn't settled.", "check_against_measurements": "In HSE06, eleven vertical levels in amorphous oxides were 0.9 eV from measured absorption, photoemission and detrapping energies (root mean square), which misses our bar of 0.6, though an absorption also has the attraction that these leave out. The error in a change was 1.2 eV, against 2.1 for predicting none. HSE06's thermodynamic levels in two silicate glasses failed against redox potentials in melts: under 80% of pairs were in order, and changes were worse than predicting none. A melt compensates each charge and these cells don't, and the errors follow the defect's charge, by about 1 eV for each unit.", "warnings": ["Some of these results are doubtful; see the notes after them."], "definitions": "A level is the Fermi level at which two relaxed charges are equal in energy, whatever barrier lies between them. A vertical level keeps the atoms of its first charge, and has no attraction between electron and hole. Each method's edges are its own highest filled and lowest empty levels of the same cell with nothing added. They can be tail states, and they and the film's own traps can lie on the miscoordinated atoms that a fast quench leaves. U is the level at which a charge gains an electron less that at which it loses one. It is given only at sites where every carrier is on or beside the defect, and the spin on the Ti changes in both steps with no bond between anions made or broken, so its mean needn't be the difference of the mean levels. A carrier counts as spread if under about half of it lies in a sphere of 15 atoms' volume. So small a cell can't hold a shallow, hydrogen-like state. A state with no unpaired electron is spin-restricted. Each method has its own state of each charge, which is the lowest that it found, except that one with a spread carrier has to be 0.7 eV lower to count, and one with a carrier trapped elsewhere 0.5 eV. Charges that weren't tried can be lower, as the film itself can trap further carriers. A bond is any contact within 0.45 Å of the covalent radii's sum that no third atom bridges at over 80°. Formation energies have the Fermi level at the method's own valence edge, and exchange atoms with ω-Ti and Si. They leave out what the glass itself gained, where undoing the defect shows a gain. If the Ti held all the change, its formal valence would be the charge plus 4. An atom's spin or share is that in its Voronoi cell.", "charges_tried": ["+1", "0", "−1", "−2"], "site": "3 of 6", "place_angstrom": [7.04, 5.65, 10.39], "bonds_of_the_Si_that_was_there_in_r2scan": "O at 1.56, O at 1.62, O at 1.64, O at 1.67 Å", "the_host_cells_atoms_by_number_of_bonds_in_r2scan": {"Na": {"3": 1, "4": 9, "5": 6, "6": 5, "7": 1, "8": 1, "9": 1}, "O": {"2": 10, "3": 19, "4": 25, "5": 6}, "Si": {"4": 24}}, "structure_before_relaxing_made_from_the_r2scan_host": {"lattice_angstrom": [[11.726, -0.16, 0.045], [-0.163, 11.092, -0.391], [0.045, -0.4, 11.172]], "positions_angstrom": {"Na1": [10.15, 4.83, 6.68], "Na2": [8.24, 0.15, 3.08], "Na3": [-0.82, 2.87, 1.27], "Na4": [-0.97, 7.57, 6.07], "Na5": [9.3, 8.78, 8.56], "Na6": [8.58, 0.41, 10.31], "Na7": [4.86, 5.39, 2.1], "Na8": [0.09, 10.56, 0.36], "Na9": [3.92, 6.71, 7.91], "Na10": [9.65, 7.17, 12.12], "Na11": [5.98, 3.39, 4.16], "Na12": [5.21, 6.43, 5.03], "Na13": [2.58, 1.23, 10.83], "Na14": [5.59, 0.18, 4.48], "Na15": [7.4, 6.93, 7.27], "Na16": [3.8, 1.44, 6.95], "Na17": [7.78, 3.79, 1.48], "Na18": [0.71, 7.32, 8.41], "Na19": [12.5, 6.85, 0.68], "Na20": [11.96, -0.73, 5.98], "Na21": [5.41, 3.31, 10.87], "Na22": [2.1, 4.56, 1.48], "Na23": [8.47, 8.95, 5.21], "Na24": [2.21, 6.66, 4.6], "O25": [7.01, 9.41, 3.66], "O26": [5.62, 5.45, 7.0], "O27": [8.66, 6.6, 5.33], "O28": [2.68, 8.2, 8.91], "O29": [9.41, 6.09, 2.73], "O30": [-0.09, 5.04, 1.77], "O31": [2.33, 4.81, 8.26], "O32": [7.66, 0.63, 6.58], "O33": [2.31, 3.87, 5.8], "O34": [1.32, 10.49, 9.25], "O35": [4.25, 2.28, 4.95], "O36": [1.06, 1.59, 1.37], "O37": [9.23, 2.23, 3.08], "O38": [3.63, 1.3, 1.81], "O39": [6.4, 5.52, 0.56], "O40": [11.42, 8.59, 1.84], "O41": [8.61, 5.99, 10.5], "O42": [9.08, 2.75, 5.77], "O43": [11.89, 0.58, 7.87], "O44": [6.93, 8.44, 1.16], "O45": [0.28, 3.39, 7.26], "O46": [11.39, 2.34, 9.7], "O47": [9.06, 2.06, 8.34], "O48": [10.44, 9.05, 4.36], "O49": [6.94, 6.73, 3.29], "O50": [5.42, -0.73, 6.68], "O51": [6.39, 7.1, 9.88], "O52": [2.86, 9.48, 2.0], "O53": [6.84, 3.04, 7.09], "O54": [2.18, 2.24, 8.64], "O55": [1.68, 11.49, 3.22], "O56": [2.81, 10.18, 7.06], "O57": [7.53, 9.27, 7.27], "O58": [6.76, 4.55, 9.2], "O59": [7.96, 4.38, 4.0], "O60": [6.25, 9.66, 10.38], "O61": [9.5, 6.65, 8.04], "O62": [3.17, 3.64, 10.63], "O63": [11.1, 6.6, 10.21], "O64": [3.5, 10.16, 4.53], "O65": [10.55, 4.31, 4.26], "O66": [5.51, 1.45, 0.01], "O67": [4.56, 3.35, 8.37], "O68": [9.98, 4.37, 9.04], "O69": [4.86, 7.98, 2.77], "O70": [6.45, 0.27, 8.87], "O71": [5.53, 3.2, 1.93], "O72": [3.87, 10.59, 9.39], "O73": [10.42, 10.46, 9.63], "O74": [9.05, 2.94, -0.22], "O75": [0.68, 5.94, 6.52], "O76": [1.26, 9.01, 4.04], "O77": [6.19, 0.64, 2.47], "O78": [4.46, 8.02, 11.42], "O79": [2.25, 3.01, 3.31], "O80": [2.79, 6.78, 1.67], "O81": [11.68, 6.72, 3.8], "O82": [3.93, 7.94, 5.98], "O83": [11.41, 9.1, 7.52], "O84": [3.99, 4.86, 4.08], "Si85": [10.92, 5.45, 3.09], "Si86": [0.56, 2.22, 8.33], "Si87": [9.88, 5.96, 9.43], "Si88": [9.82, 2.87, 9.6], "Si89": [5.56, -0.18, 10.17], "Si90": [2.17, 1.59, 2.51], "Si91": [5.25, 1.65, 1.7], "Si92": [3.29, 3.5, 4.53], "Si93": [6.84, -0.52, 7.46], "Si94": [3.07, 3.6, 9.07], "Si95": [11.5, 8.36, 3.41], "Si96": [1.38, 4.58, 6.89], "Si97": [5.92, 4.17, 7.85], "Si98": [3.66, 8.09, 1.65], "Si99": [2.34, 10.04, 3.41], "Si100": [9.24, 3.3, 4.21], "Si101": [11.56, 10.34, 8.52], "Si102": [8.27, 6.02, 3.92], "Si103": [8.17, 2.13, 6.98], "Si104": [3.87, 9.5, 5.99], "Si105": [2.66, 9.73, 8.66], "Si106": [6.0, 8.19, 11.02], "Si107": [6.48, 8.24, 2.76], "Ti108": [7.04, 5.65, 10.39]}}, "gap_in_hse06_ev": 5.13, "gap_in_r2scan_ev": 4.05, "levels": [{"charges": "+1/0", "above_valence_edge_in_hse06_ev": 0.12, "below_conduction_edge_in_hse06_ev": 5.01, "above_valence_edge_in_r2scan_ev": -0.49, "notes_on_hse06": ["Here a carrier lies mainly on the film's atoms beyond the defect's first neighbours at charge +1, in a trap that the film has anyway or that the defect made."]}, {"charges": "0/−1", "above_valence_edge_in_hse06_ev": 4.69, "below_conduction_edge_in_hse06_ev": 0.44, "above_valence_edge_in_r2scan_ev": 4.09}, {"charges": "−1/−2", "above_valence_edge_in_hse06_ev": 5.42, "below_conduction_edge_in_hse06_ev": -0.29, "above_valence_edge_in_r2scan_ev": 4.91, "notes_on_hse06": ["Here it lies above the conduction edge, so charge −2 is at best metastable.", "Here a carrier lies mainly on the film's atoms beyond the defect's first neighbours at charge −2, in a trap that the film has anyway or that the defect made."]}], "vertical_levels": [{"from_charge": "0", "to_charge": "−1", "above_valence_edge_in_hse06_ev": 5.88, "below_conduction_edge_in_hse06_ev": -0.75, "notes_on_hse06": ["Here it lies within the conduction band."]}, {"from_charge": "−1", "to_charge": "0", "above_valence_edge_in_hse06_ev": 3.24, "below_conduction_edge_in_hse06_ev": 1.89}], "states_in_hse06": [{"charge": "+1", "unpaired_electrons": 1, "carriers": "some trapped elsewhere in the film", "lowest_of_the_charges_tried_at_fermi_levels": "below 0.12 eV", "formation_energy_in_r2scan_ev": -0.04, "correction_included_in_hse06_ev": 0.39, "bonds_of_the_added_Ti": "O at 1.68, O at 1.88, O at 1.91, O at 1.93, O at 2.21 Å", "atoms_with_most_spin": [{"atom": "O77", "spin": 0.64, "from_the_added_atom_angstrom": 6.2, "bonds": "Si at 1.62, Na at 2.24, Na at 2.48 Å"}, {"atom": "O71", "spin": 0.35, "from_the_added_atom_angstrom": 4.4, "bonds": "Si at 1.59, Na at 2.33, Na at 2.34, Na at 2.45 Å"}], "unpaired_electrons_tried_in_either_method": [1], "starts": {"HSE06": 3, "r²SCAN": 10}, "largest_force_ev_per_angstrom": 0.019, "relaxed_positions_of_atoms_that_moved_over_0.15_angstrom": {"Na1": [10.3, 4.81, 6.55], "Na2": [8.54, 0.11, 3.36], "Na5": [9.35, 8.6, 8.61], "Na6": [8.61, 0.14, 10.37], "Na7": [5.04, 5.41, 2.18], "Na9": [4.11, 6.76, 8.0], "Na10": [9.37, 7.5, 12.41], "Na11": [5.99, 3.65, 4.75], "Na14": [5.58, 0.31, 4.58], "Na15": [7.51, 6.79, 7.25], "Na16": [3.5, 1.52, 6.8], "Na17": [7.89, 3.48, 1.61], "Na18": [0.94, 7.23, 8.26], "Na20": [11.78, -0.61, 5.95], "Na24": [2.19, 6.66, 4.44], "O26": [5.65, 5.31, 6.9], "O32": [7.79, 0.56, 6.67], "O33": [2.33, 3.63, 5.8], "O39": [6.92, 5.36, 0.63], "O41": [8.96, 6.79, 10.4], "O43": [11.77, 0.69, 7.96], "O46": [11.22, 2.62, 9.69], "O47": [8.97, 2.27, 8.34], "O48": [10.34, 9.18, 4.22], "O53": [6.74, 2.9, 6.94], "O54": [2.03, 2.33, 8.75], "O58": [6.68, 4.33, 9.14], "O60": [6.14, 9.59, 10.47], "O61": [9.77, 6.41, 7.97], "O63": [11.57, 6.12, 9.97], "O67": [4.48, 3.23, 8.25], "O68": [9.34, 4.49, 9.74], "O74": [8.95, 2.6, -0.14], "O75": [0.88, 5.91, 6.3], "O77": [6.33, 0.91, 2.56], "O78": [4.41, 7.87, 11.47], "O80": [2.72, 6.78, 1.83], "Si86": [0.42, 2.35, 8.39], "Si87": [10.1, 6.01, 9.49], "Si88": [9.59, 2.88, 9.76], "Si97": [5.87, 4.03, 7.79], "Ti108": [7.49, 5.55, 10.32]}}, {"charge": "0", "unpaired_electrons": 0, "lowest_of_the_charges_tried_at_fermi_levels": "above 0.12 eV and below 4.69 eV", "formation_energy_in_r2scan_ev": -0.53, "bonds_of_the_added_Ti": "O at 1.66, O at 1.89, O at 1.92, O at 1.95, O at 2.20 Å", "unpaired_electrons_tried_in_either_method": [0], "starts": {"HSE06": 2, "r²SCAN": 8}, "largest_force_ev_per_angstrom": 0.025, "relaxed_positions_of_atoms_that_moved_over_0.15_angstrom": {"Na1": [10.25, 4.83, 6.53], "Na5": [9.35, 8.62, 8.62], "Na6": [8.59, 0.16, 10.37], "Na9": [4.14, 6.81, 8.06], "Na10": [9.36, 7.5, 12.43], "Na16": [3.57, 1.52, 6.84], "Na17": [7.78, 3.4, 1.58], "Na18": [0.95, 7.26, 8.24], "Na20": [11.81, -0.62, 5.95], "O33": [2.29, 3.64, 5.82], "O39": [6.99, 5.42, 0.64], "O41": [9.0, 6.82, 10.4], "O43": [11.77, 0.71, 7.96], "O45": [0.22, 3.53, 7.28], "O46": [11.22, 2.62, 9.7], "O47": [8.98, 2.31, 8.32], "O53": [6.74, 2.97, 6.93], "O54": [2.03, 2.36, 8.73], "O58": [6.68, 4.3, 9.19], "O61": [9.78, 6.44, 7.96], "O62": [3.25, 3.76, 10.57], "O63": [11.6, 6.14, 9.94], "O67": [4.46, 3.27, 8.24], "O68": [9.35, 4.52, 9.73], "O71": [5.44, 3.3, 1.87], "O74": [8.95, 2.62, -0.15], "O75": [0.84, 5.93, 6.29], "O77": [6.27, 0.9, 2.58], "Si86": [0.42, 2.37, 8.39], "Si87": [10.11, 6.03, 9.48], "Si88": [9.59, 2.9, 9.74], "Ti108": [7.51, 5.56, 10.32]}}, {"charge": "−1", "unpaired_electrons": 1, "carriers": "on or beside the defect", "lowest_of_the_charges_tried_at_fermi_levels": "above 4.69 eV", "formation_energy_in_r2scan_ev": 3.56, "correction_included_in_hse06_ev": 0.23, "bonds_of_the_added_Ti": "O at 1.73, O at 2.01, O at 2.07, O at 2.07, O at 2.23 Å", "atoms_with_most_spin": [{"atom": "Ti108", "spin": 0.92}], "unpaired_electrons_tried_in_either_method": [1], "starts": {"HSE06": 2, "r²SCAN": 11}, "largest_force_ev_per_angstrom": 0.021, "relaxed_positions_of_atoms_that_moved_over_0.15_angstrom": {"Na1": [10.24, 4.79, 6.54], "Na5": [9.33, 8.59, 8.67], "Na6": [8.6, 0.16, 10.35], "Na7": [5.03, 5.43, 2.17], "Na9": [4.36, 6.88, 8.21], "Na10": [9.35, 7.49, 12.41], "Na15": [7.53, 6.77, 7.36], "Na16": [3.59, 1.51, 6.82], "Na17": [7.73, 3.44, 1.55], "Na18": [1.02, 7.18, 8.22], "Na20": [11.8, -0.64, 5.96], "Na24": [2.23, 6.62, 4.44], "O32": [7.8, 0.59, 6.7], "O33": [2.28, 3.58, 5.8], "O35": [4.23, 2.21, 4.81], "O39": [6.86, 5.39, 0.75], "O41": [9.08, 6.93, 10.36], "O43": [11.76, 0.68, 7.95], "O46": [11.22, 2.59, 9.69], "O47": [8.99, 2.35, 8.31], "O53": [6.72, 2.94, 6.88], "O54": [2.02, 2.32, 8.71], "O58": [6.68, 4.21, 9.17], "O60": [6.19, 9.67, 10.51], "O61": [9.85, 6.42, 7.95], "O63": [11.65, 6.14, 9.94], "O67": [4.44, 3.23, 8.2], "O68": [9.43, 4.54, 9.77], "O71": [5.39, 3.25, 1.95], "O74": [8.96, 2.62, -0.16], "O75": [0.86, 5.89, 6.25], "O77": [6.24, 0.81, 2.53], "Si86": [0.41, 2.34, 8.38], "Si87": [10.16, 6.06, 9.49], "Si88": [9.6, 2.92, 9.74], "Ti108": [7.54, 5.54, 10.42]}}, {"charge": "−2", "unpaired_electrons": 2, "carriers": "some trapped elsewhere in the film", "formation_energy_in_r2scan_ev": 8.47, "correction_included_in_hse06_ev": 0.89, "bonds_of_the_added_Ti": "O at 1.73, O at 2.02, O at 2.07, O at 2.09, O at 2.24 Å", "shortest_new_or_shortened_unbridged_contacts_between_the_films_cations": ["Na2–Na6 at 3.33 Å", "Na2–Na10 at 3.51 Å"], "atoms_with_most_spin": [{"atom": "Ti108", "spin": 0.92}, {"atom": "Na2", "spin": 0.23, "from_the_added_atom_angstrom": 6.2, "bonds": "O at 2.22, O at 2.33, O at 2.42, Na at 3.33, Na at 3.51 Å"}, {"atom": "Na6", "spin": 0.2, "from_the_added_atom_angstrom": 5.6, "bonds": "O at 2.20, O at 2.21, Na at 3.33 Å"}, {"atom": "Na8", "spin": 0.13, "from_the_added_atom_angstrom": 6.2, "bonds": "O at 2.33, O at 2.36, O at 2.40 Å"}], "other_minima": [{"uncorrected_energy_over_this_in_hse06_ev": 0.59, "unpaired_electrons": 0, "carriers": "on or beside the defect"}], "unpaired_electrons_tried_in_either_method": [0, 2], "starts": {"HSE06": 2, "r²SCAN": 16}, "largest_force_ev_per_angstrom": 0.011, "relaxed_positions_of_atoms_that_moved_over_0.15_angstrom": {"Na2": [8.28, 0.14, 2.91], "Na5": [9.29, 8.65, 8.74], "Na6": [8.75, 0.1, 10.8], "Na7": [5.05, 5.44, 2.19], "Na8": [-0.2, 10.64, 0.43], "Na9": [4.38, 6.91, 8.21], "Na10": [9.34, 7.78, 12.41], "Na15": [7.54, 6.81, 7.37], "Na16": [3.67, 1.51, 6.88], "Na17": [7.72, 3.42, 1.55], "Na18": [1.04, 7.29, 8.2], "Na20": [11.87, -0.61, 5.88], "Na21": [5.46, 3.46, 10.88], "Na24": [2.23, 6.6, 4.39], "O28": [2.86, 8.35, 8.89], "O32": [7.82, 0.59, 6.73], "O33": [2.28, 3.62, 5.82], "O34": [1.36, 10.6, 9.14], "O39": [6.87, 5.37, 0.77], "O41": [9.14, 6.91, 10.42], "O43": [11.8, 0.72, 7.86], "O44": [6.81, 8.35, 1.19], "O45": [0.22, 3.56, 7.27], "O46": [11.24, 2.57, 9.67], "O47": [9.01, 2.38, 8.31], "O53": [6.72, 2.93, 6.91], "O54": [2.04, 2.35, 8.69], "O58": [6.71, 4.23, 9.19], "O60": [6.0, 9.62, 10.55], "O61": [9.84, 6.48, 7.97], "O63": [11.71, 6.13, 9.88], "O67": [4.46, 3.26, 8.24], "O68": [9.47, 4.55, 9.74], "O70": [6.55, 0.15, 8.98], "O71": [5.31, 3.3, 1.91], "O72": [3.87, 10.81, 9.36], "O74": [8.97, 2.67, -0.15], "O75": [0.89, 5.95, 6.27], "O77": [6.24, 0.95, 2.6], "O78": [4.41, 7.73, 11.45], "O80": [2.68, 6.76, 1.84], "O82": [4.1, 8.0, 6.1], "O83": [11.52, 9.19, 7.39], "Si86": [0.43, 2.37, 8.35], "Si87": [10.19, 6.08, 9.49], "Si88": [9.62, 2.93, 9.74], "Si105": [2.73, 9.87, 8.62], "Si106": [5.94, 8.05, 11.0], "Ti108": [7.59, 5.54, 10.45]}}], "notes_on_the_results": {"warnings": ["HSE06 often shares a hole between two O in silica, as at five of our six sites of Al there, where spin resonance finds it on one."]}}